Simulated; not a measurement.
{"formula": "Gd3Cu3Sb4", "space_group": "I-43d", "property": "refractive index and optical absorption", "method": {"name": "r²SCAN by independent particles, moved to HSE06's gap, without excitons, local fields, phonons or spin–orbit coupling", "program": "dft", "known_error": "We have no test on magnets, and in our tests on 54 other crystals with direct gaps over 1.2 eV, it missed the refractive index measured below the gap by 3% on average."}, "notes": ["Spin–orbit coupling, which is left out, narrows the band gap by an estimated 0.07 eV, and may move the onsets by as much.", "The onsets share the error of HSE06's gap. In our tests on 80 compounds of Cu or Ag, HSE06 missed the measured gap by 0.35 eV on average, and was usually too narrow.", "The remaining notes are on the crystal's structure and ground state.", "r²SCAN can choose the wrong magnetic order, or give one to a crystal that really has none."], "caution": "Some of these results are doubtful; see the notes after them.", "values": {"refractive_index_at_long_wavelengths": 4.65, "electronic_permittivity": 21.7, "refractive_index_at_589_nm": 4.77, "abbe_number": null, "onset_of_direct_absorption_at_1_per_μm_eV": 0.74, "onset_above_band_gap_eV": 0.29, "onset_of_direct_absorption_at_10_per_μm_eV": 1.3, "direct_absorption_at_589_nm_per_μm": 57, "efficiency_of_an_ideal_solar_cell_0.5_μm_thick_by_direct_absorption_percent": 10.5}, "structure": {"cell": {"a": 9.616}, "sites": [["Gd", "12a", 0.375, 0, 0.25], ["Cu", "12b", 0.875, 0, 0.25], ["Sb", "16c", 0.0784, 0.0784, 0.0784]], "relaxed_in": "r²SCAN", "starting_structure": "a calculated one from the Materials Project"}, "ground_state": {"method": "r²SCAN", "program": "dft", "energy_above_hull_meV_per_atom": 0, "magnetic_order": "ferrimagnetic", "kind_of_order_is_decided_in_this_method": false}, "notes_on_the_results": {"notes": ["Every transition is moved up by 0.18 eV, which makes the least direct gap 0.52 eV, as in HSE06. The band gap in HSE06 is 0.45 eV, and without phonons nothing is absorbed between the two.", "The transition across r²SCAN's least direct gap, at Γ, is weak: its Kane energy 2|p|²/m is 0.26 eV, as a mean over polarisations. That is summed over the 2 transitions within about 0.03 eV of the lowest. The first transition at that point whose mean Kane energy is 1 eV or more lies 0.83 eV higher.", "The polarisations' onsets lie close together: their spread, from where one reaches 1 per μm to where all do, is 0.08 eV.", "Up to 8 eV, the mean ε₂, smoothed by 0.1 eV, has a peak of 25 at 2.0 eV.", "Light of 589 nm lies above the direct gap, so the index there is the real part of a complex one, which we haven't tested and which can change fast with the wavelength. The mean index doesn't rise from 656 nm to 486, where it is 5.28 and 4.05, so it has no Abbe number.", "Sunlight (AM1.5G) offers 66.8 mA/cm² above the band gap of 0.45 eV, of which a film 500 nm thick on a mirror, with no reflection at its front, absorbs 58.4 by direct transitions. With only the radiative loss of a perfect absorber with that gap, a film's efficiency would be 10.5%.", "In a magnet one shift for all transitions is crude, and those within an ion's own shell, which colour many such crystals, are missing. Its magnetic order, with its orbitals, has less symmetry than the given structure, and so adds to any difference between polarisations. Domains, or warmth, would average that part out. If p, d or f levels of Sb form a band edge, spin–orbit coupling mixes them, which can brighten a weak or forbidden transition, though not one that parity forbids. r²SCAN misplaces the f levels of Gd, so the transitions from or to them are unreliable.", "The order of its spins splits polarisations that the given structure makes alike, so the spread of the onsets is unsure, and the birefringence may owe something to that order.", "The remaining notes are on the crystal's structure and ground state.", "The magnetic order is undecided, since the lowest states are too close to rank with confidence.", "The ground state's band edges weren't searched for again with spin–orbit coupling, so its gap with that may be too wide.", "In r²SCAN, a gap as narrow as this crystal's is often half the real one, or less."]}, "run_times": {"this_property": ["HSE06 single point with band energies, 2 runs (20 atoms, 3×3×3 k-mesh, spin-polarised): 93 s (bands at 3 k-points) and 4.3 min (bands at 4 k-points) on 32 vCPUs.", "PBEsol+U single point, 2 runs (20 atoms, 2×2×2 k-mesh, spin-polarised): 10 to 17 s each on 4 vCPUs.", "PBEsol+U search for the lowest filling of the orbitals (20 atoms, 2×2×2 k-mesh, spin-polarised, light settings): 47 s on 4 vCPUs (AMD EPYC).", "HSE06 single point with band energies (20 atoms, 3×3×3 k-mesh, bands at 3 k-points, spin-polarised): 2.8 min on 32 vCPUs (AMD EPYC).", "r²SCAN single point with independent-particle optics (20 atoms, 108 k-points, 334 bands, k·p interpolation between the k-points, spin-polarised): 2.5 min on 16 vCPUs (AMD EPYC).", "r²SCAN single point with independent-particle optics (20 atoms, 108 k-points, 1 k-point for the optics, 97 empty bands, spin-polarised): 2.8 min on 16 vCPUs (AMD EPYC).", "Together these used 6.1 vCPU-hours."]}}